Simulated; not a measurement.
{"material": "amorphous SiO₂/largely crystalline HfO₂ with an oxide layer of 50% B and 50% Mo", "family": "dipole layers between amorphous silica and largely crystalline hafnia", "design": {"dopant": "Mo", "codopant": "B", "share": 50}, "added_cations_1e14_per_cm2": {"B": 3.63, "Mo": 3.63}, "method": "Learned potentials made this structure. NEP89 quenched the two films, and PET-MAD relaxed them, and then, with every mass set to 25 u, melted the middle of the stack at 5000 K, held it at 3200 K for 4.5 ps, cooled it to 1400 K in 9 ps and then to 100 K, and relaxed it. r²SCAN at 500 eV (PAW, Γ point, dipole correction) then relaxed it for up to 12 steps, towards 0.12 eV/Å. Atoms tagged 0 stayed where the potentials put them, and those tagged 2 moved as one body. The undoped stacks' and crystalline oxides' values were calculated beforehand in the DFT code, with the same PAW files. A threshold shift is the vacuum step of a blank, which is the same stack with a layer of HfO₂, less this stack's.", "check_against_measurements": "This method missed its check: for six elements, differences between mean shifts were 0.32 V off, where 0.25 was allowed and predicting no change gives 0.44. That supports a large change's direction, and not its size. The other quantities are unchecked. No measured shift was compared for B. No measured shift was compared for Mo.", "limits": "There is no silicon channel, gate metal or fixed charge, and the layer was put at the interface by hand. The potentials have no explicit long-range electrostatics. PET-MAD's energies favour large dipoles more than r²SCAN's do, so it probably exaggerates differences between layers. The slab's free faces can set its gap. The melt's height is fixed by an assumed volume for each oxide, which the added thickness mostly repeats.", "note": "This is one small glass. Its step scatters from glass to glass by 0.6 to 1.2 V, depending on the layer, so only the mean of many is a prediction. A state's shares are as the DFT code divides it among the atoms, and another division would give other shares.", "zero_of_the_shifts": "The blank only adds HfO₂ to HfO₂, which should shift nothing, yet its vacuum step lies 0.26 ± 0.05 V from that of the stack with no layer, for an unknown cause. So the zero of these shifts is unsure by about that much, and those from the blank were mostly more negative than the measured ones. This layer's mean shift is negative from the blank and positive from the stack with no layer, so the calculation doesn't show which way it moves a threshold.", "threshold_shift_of_all_cells_V": {"mean": -0.224, "standard_error": 0.072, "cells": 122, "mean_from_the_stack_with_no_layer": 0.048}, "r2SCAN": {"vacuum_step_hafnia_less_silica_eV": -1.859, "slab_gap_eV": 3.455, "highest_filled_state_shares": {"O": 0.95, "Si": 0.0, "Hf": 0.04, "Mo": 0.0, "B": 0.0}, "lowest_empty_state_shares": {"O": 0.39, "Si": 0.0, "Hf": 0.04, "Mo": 0.57, "B": 0.0}, "threshold_shift_V": 1.063, "largest_force_left_eV_per_angstrom": 0.338, "dopants": {"B": {"effective_coordination_number": 2.98, "oxygen_bond_angstrom": 1.369, "share_of_its_oxygens_on_Si": 0.45, "share_of_its_oxygens_on_Hf": 0.36}, "Mo": {"effective_coordination_number": 3.74, "oxygen_bond_angstrom": 1.762, "share_of_its_oxygens_on_Si": 0.07, "share_of_its_oxygens_on_Hf": 0.47}}, "Si_O_Si_bridges": 45, "oxygens_on_one_Si": 6, "O_O_bonds": 0}, "structure_from_the_learned_potentials": {"cell_angstrom": [10.5, 10.5, 30.0], "elements": "O Si O O Si O O O Si O O O Si Si O O Si O O Si Si Si O O O O O O O Si Si O O Si O Si Si O Si O O O O O O O Si O O Si O Si O Si O Si O O O Si O O O Si O O Si Si O O O O O O Hf O O Hf O Hf O Hf O O Hf O O O O O O Hf O O Hf Hf O O Hf O Hf O O O O O O Hf Hf Hf O Hf O Hf Hf O Hf O O O O Hf O O O Hf Hf O O Hf O O O Hf O O Hf O O O Hf O O O Mo O O Mo B O O Mo B O O O O O O Mo B O O O O O O O B O", "tags": "11101001111001111000000001101101110011010000100011111010011010010000101122212222121121212211212111112211211111222112112211221221122212111222122111111111111111111111111111", "positions_angstrom": [[0.492, 9.487, 12.921], [9.643, 8.955, 12.221], [5.959, 6.148, 9.353], [5.727, 4.44, 7.509], [3.391, 7.791, 11.379], [9.86, 3.636, 6.109], [4.069, 10.345, 7.848], [7.328, 7.852, 10.53], [1.113, 3.486, 11.09], [6.818, 3.734, 9.797], [4.844, 7.225, 12.011], [3.89, 1.062, 5.506], [5.192, 7.603, 6.294], [5.888, 0.66, 11.193], [0.96, 4.693, 10.007], [3.332, 5.629, 9.188], [1.765, 5.984, 9.471], [2.062, 2.992, 5.858], [9.553, 6.292, 6.267], [6.739, 4.906, 8.667], [4.602, 10.347, 6.303], [10.162, 10.208, 6.735], [0.714, 2.523, 8.046], [4.682, 3.587, 5.421], [3.867, 2.398, 7.764], [7.189, 9.815, 15.861], [2.69, 3.226, 11.415], [0.279, 1.008, 5.938], [8.807, 2.114, 9.291], [8.42, 8.592, 9.581], [3.622, 2.554, 6.144], [2.016, 6.993, 10.821], [4.682, 1.42, 11.987], [6.31, 7.999, 11.824], [6.201, 0.14, 6.47], [4.479, 6.776, 9.137], [2.005, 10.012, 13.161], [0.511, 2.062, 10.491], [4.22, 1.172, 8.79], [3.077, 1.123, 9.93], [7.399, 4.626, 5.533], [4.439, 8.884, 5.596], [8.222, 4.952, 7.98], [5.248, 6.187, 5.499], [5.603, 0.957, 9.596], [1.017, 6.368, 7.975], [5.783, 4.693, 5.917], [9.318, 7.638, 8.603], [8.696, 5.372, 13.395], [9.387, 3.96, 12.968], [2.134, 0.909, 12.393], [3.173, 1.682, 11.455], [8.426, 9.646, 13.092], [8.778, 4.847, 6.434], [5.978, 9.625, 11.75], [7.301, 9.563, 6.973], [8.658, 9.953, 6.194], [0.435, 3.952, 12.485], [2.95, 8.911, 12.432], [10.303, 7.266, 7.359], [7.266, 1.473, 11.367], [10.142, 0.188, 8.289], [4.367, 7.405, 7.664], [7.874, 2.703, 10.483], [7.586, 9.566, 8.576], [0.325, 8.695, 6.705], [10.347, 1.604, 9.057], [0.586, 2.57, 6.43], [8.637, 3.557, 11.602], [6.732, 8.081, 6.57], [9.438, 9.33, 10.65], [4.082, 8.137, 9.943], [8.734, 9.535, 22.564], [5.234, 6.812, 22.764], [1.735, 8.286, 24.149], [8.129, 4.713, 16.388], [3.476, 1.89, 24.573], [10.481, 0.45, 23.043], [5.228, 4.283, 22.567], [10.481, 5.699, 23.05], [4.689, 8.54, 18.498], [5.237, 8.285, 24.154], [8.785, 0.497, 18.954], [8.364, 3.002, 18.695], [6.982, 0.448, 23.05], [5.387, 4.308, 15.907], [6.98, 1.888, 24.578], [6.947, 2.076, 16.252], [10.484, 9.581, 24.516], [1.732, 6.812, 22.761], [0.04, 8.095, 20.711], [8.684, 4.128, 20.482], [1.731, 1.562, 22.757], [6.783, 8.3, 20.434], [8.728, 3.035, 24.154], [1.641, 9.316, 20.56], [3.349, 0.247, 20.748], [4.777, 8.55, 15.37], [8.83, 9.474, 20.403], [3.529, 5.388, 20.944], [1.729, 3.034, 24.15], [6.988, 9.582, 24.526], [7.016, 0.212, 20.908], [0.034, 0.103, 20.925], [3.484, 7.142, 24.573], [1.659, 2.4, 18.874], [1.708, 10.322, 18.693], [5.259, 4.209, 20.42], [7.012, 1.572, 19.337], [3.312, 1.285, 18.826], [10.481, 1.887, 24.574], [3.482, 5.699, 23.048], [8.733, 6.812, 22.762], [10.167, 2.064, 18.523], [1.693, 3.95, 20.341], [8.731, 1.565, 22.761], [10.436, 6.678, 19.233], [6.633, 7.07, 17.129], [3.486, 9.584, 24.525], [10.486, 7.139, 24.578], [5.274, 5.823, 19.122], [7.139, 6.825, 19.161], [5.24, 9.532, 22.568], [5.232, 1.561, 22.764], [7.014, 5.5, 20.916], [8.735, 8.286, 24.151], [6.982, 5.697, 23.052], [10.445, 5.375, 20.904], [5.806, 3.232, 18.498], [3.482, 0.448, 23.047], [6.972, 4.33, 24.528], [1.738, 9.533, 22.564], [10.324, 2.883, 20.448], [5.228, 3.036, 24.153], [5.272, 0.56, 19.016], [0.139, 4.154, 18.157], [5.15, 9.505, 20.411], [8.723, 4.284, 22.57], [6.986, 7.138, 24.579], [1.729, 4.283, 22.567], [3.452, 6.711, 19.291], [10.474, 4.33, 24.524], [3.477, 4.333, 24.525], [9.485, 8.387, 15.451], [8.622, 9.744, 14.954], [7.195, 7.213, 12.977], [1.806, 5.592, 19.174], [4.982, 7.732, 16.83], [9.6, 2.109, 15.235], [2.448, 10.376, 14.668], [3.474, 8.187, 20.68], [10.006, 4.879, 16.622], [2.653, 10.367, 16.019], [3.215, 0.817, 16.812], [1.694, 8.034, 18.685], [6.917, 2.919, 20.81], [9.212, 2.871, 14.169], [9.92, 2.578, 16.466], [3.698, 6.549, 17.082], [6.632, 3.648, 16.825], [1.837, 9.171, 17.915], [10.354, 6.54, 17.145], [8.679, 5.577, 19.046], [3.649, 2.976, 20.11], [9.71, 0.734, 15.122], [0.482, 4.727, 15.258], [8.827, 8.082, 18.931], [2.165, 9.184, 16.63], [8.458, 6.638, 12.924], [9.524, 7.345, 12.418]]}, "structure_after_r2SCAN": {"cell_angstrom": [10.5, 10.5, 30.0], "elements": "O Si O O Si O O O Si O O O Si Si O O Si O O Si Si Si O O O O O O O Si Si O O Si O Si Si O Si O O O O O O O Si O O Si O Si O Si O Si O O O Si O O O Si O O Si Si O O O O O O Hf O O Hf O Hf O Hf O O Hf O O O O O O Hf O O Hf Hf O O Hf O Hf O O O O O O Hf Hf Hf O Hf O Hf Hf O Hf O O O O Hf O O O Hf Hf O O Hf O O O Hf O O Hf O O O Hf O O O Mo O O Mo B O O Mo B O O O O O O Mo B O O O O O O O B O", "tags": "11101001111001111000000001101101110011010000100011111010011010010000101122212222121121212211212111112211211111222112112211221221122212111222122111111111111111111111111111", "positions_angstrom": [[0.425, 9.502, 12.951], [9.605, 8.977, 12.211], [5.96, 6.149, 9.358], [5.727, 4.44, 7.509], [3.364, 7.82, 11.362], [9.86, 3.636, 6.109], [4.069, 10.345, 7.848], [7.315, 7.871, 10.534], [1.072, 3.51, 11.114], [6.803, 3.724, 9.787], [4.802, 7.25, 12.016], [3.89, 1.062, 5.506], [5.192, 7.603, 6.294], [5.85, 0.672, 11.201], [0.931, 4.732, 10.046], [3.323, 5.635, 9.2], [1.754, 5.996, 9.472], [2.062, 2.992, 5.858], [9.553, 6.292, 6.267], [6.739, 4.906, 8.667], [4.602, 10.347, 6.303], [10.162, 10.208, 6.735], [0.714, 2.523, 8.046], [4.682, 3.587, 5.421], [3.867, 2.398, 7.764], [6.524, 10.106, 15.24], [2.656, 3.257, 11.422], [0.279, 1.008, 5.938], [8.792, 2.089, 9.302], [8.416, 8.589, 9.572], [3.622, 2.554, 6.144], [1.996, 7.027, 10.802], [4.62, 1.421, 11.973], [6.27, 8.012, 11.809], [6.201, 0.14, 6.47], [4.479, 6.776, 9.137], [1.931, 10.067, 13.065], [0.479, 2.101, 10.489], [4.22, 1.172, 8.79], [3.052, 1.16, 9.888], [7.399, 4.626, 5.533], [4.439, 8.884, 5.596], [8.222, 4.952, 7.98], [5.248, 6.187, 5.499], [5.593, 0.957, 9.601], [1.017, 6.368, 7.975], [5.783, 4.693, 5.917], [9.318, 7.638, 8.603], [8.658, 5.388, 13.4], [9.325, 3.958, 12.981], [2.015, 0.904, 12.211], [3.129, 1.711, 11.408], [8.36, 9.739, 12.954], [8.778, 4.847, 6.434], [5.926, 9.634, 11.743], [7.301, 9.563, 6.973], [8.658, 9.953, 6.194], [0.386, 3.928, 12.529], [2.895, 8.958, 12.384], [10.303, 7.266, 7.359], [7.222, 1.492, 11.387], [10.142, 0.188, 8.289], [4.367, 7.405, 7.664], [7.854, 2.697, 10.481], [7.586, 9.566, 8.576], [0.325, 8.695, 6.705], [10.347, 1.604, 9.057], [0.586, 2.57, 6.43], [8.602, 3.572, 11.598], [6.732, 8.081, 6.57], [9.463, 9.3, 10.626], [4.081, 8.144, 9.934], [7.917, 10.0, 22.297], [4.417, 7.278, 22.496], [0.918, 8.752, 23.882], [7.69, 4.693, 16.086], [2.659, 2.356, 24.306], [9.664, 0.915, 22.776], [4.41, 4.748, 22.3], [9.664, 6.164, 22.783], [4.037, 8.911, 18.185], [4.42, 8.751, 23.887], [7.906, 0.718, 18.711], [7.781, 3.242, 18.621], [6.165, 0.914, 22.783], [5.009, 4.131, 15.328], [6.163, 2.353, 24.311], [6.341, 2.069, 16.662], [9.667, 10.047, 24.249], [0.915, 7.277, 22.494], [-0.772, 8.566, 20.446], [7.896, 4.509, 20.238], [0.914, 2.028, 22.49], [6.02, 8.712, 20.172], [7.911, 3.5, 23.887], [0.834, 9.763, 20.279], [2.556, 0.687, 20.495], [4.141, 8.626, 15.062], [7.951, 9.796, 20.146], [2.692, 5.813, 20.698], [0.912, 3.499, 23.884], [6.17, 10.047, 24.26], [6.189, 0.64, 20.644], [-0.782, 0.628, 20.536], [2.667, 7.608, 24.306], [0.886, 2.666, 19.024], [0.853, 10.77, 18.394], [4.503, 4.669, 20.171], [6.243, 1.952, 18.992], [2.561, 1.728, 18.619], [9.664, 2.353, 24.307], [2.665, 6.164, 22.781], [7.916, 7.278, 22.495], [9.474, 2.152, 18.765], [0.85, 4.427, 20.107], [7.914, 2.03, 22.494], [9.62, 7.078, 18.962], [5.869, 7.167, 16.852], [2.669, 10.05, 24.258], [9.668, 7.605, 24.31], [4.46, 6.326, 18.966], [6.361, 7.173, 18.896], [4.422, 9.998, 22.301], [4.415, 2.026, 22.497], [6.264, 5.946, 20.66], [7.918, 8.751, 23.884], [6.164, 6.163, 22.784], [9.628, 5.846, 20.65], [5.273, 3.939, 18.174], [2.664, 0.914, 22.78], [6.155, 4.796, 24.261], [0.921, 9.999, 22.297], [9.539, 3.302, 20.506], [4.411, 3.502, 23.886], [4.475, 0.976, 18.77], [-0.5, 4.415, 18.273], [4.386, 9.925, 20.14], [7.906, 4.75, 22.303], [6.169, 7.604, 24.312], [0.912, 4.748, 22.3], [2.644, 7.149, 19.045], [9.657, 4.796, 24.257], [2.66, 4.799, 24.258], [8.71, 8.479, 15.502], [8.138, 9.89, 14.795], [7.141, 7.224, 12.97], [0.998, 6.09, 18.953], [4.257, 7.94, 16.59], [9.284, 2.158, 15.344], [2.346, 10.622, 14.516], [2.67, 8.66, 20.384], [9.539, 4.915, 16.586], [2.178, 10.746, 15.849], [2.559, 1.276, 16.632], [0.872, 8.489, 18.408], [6.092, 3.339, 20.506], [9.081, 2.895, 14.2], [9.476, 2.662, 16.59], [2.9, 6.848, 16.874], [6.116, 3.803, 16.539], [1.06, 9.617, 17.645], [9.709, 6.65, 16.924], [7.887, 5.909, 18.74], [3.004, 3.479, 19.636], [9.278, 0.779, 15.262], [0.246, 4.706, 15.436], [8.019, 8.421, 18.65], [1.568, 9.602, 16.418], [8.41, 6.66, 12.947], [9.479, 7.382, 12.483]]}, "run_times": ["melt and quench of 2 cells with the learned potential PET-MAD, 64 runs (170 atoms): 2,168 to 5,358 s each on 4 vCPUs (AMD EPYC, Intel Xeon).", "r²SCAN relaxation, 128 runs (170 atoms): 112 to 1,341 s each on 16 vCPUs (AMD EPYC, Intel Xeon).", "HSE06 single point, 4 runs (170 atoms): 652 to 922 s each on 16 vCPUs (AMD EPYC, Intel Xeon)."]}